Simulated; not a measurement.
{"material": "amorphous Sc₀.₉Sr₀.₁O₁.₄₅ on GaN", "family": "amorphous insulators on GaN and silicon carbide", "design": {"channel": "GaN", "host": "Sc", "guest": "Sr", "share": 0.1, "nitrogen": 0}, "what": "one cell of amorphous Sc₀.₉Sr₀.₁O₁.₄₅", "formula": "Sc38Sr4O61", "method": "Quenched from the melt with the learned potential PET-MAD, which also gave the vibrations, and relaxed with its cell in r²SCAN (our DFT code). The gap with vibrations is from one snapshot, so its difference from the gap at rest is noisy. A gap is at Γ. It passes over one filled level for every 20 anions, and up to as many empty ones that are spread over fewer than ten atoms. Our DFT code is version 0.2.0, and VASP is version 6.6.1, in our patched build r10. PET-MAD gives forces in two ways, as the gradient of its energy and by a quicker direct prediction, which needn't agree with it. This cell was quenched with the gradient, and the glasses in the method's own check against measurements with the direct forces. The optical permittivity is from r²SCAN in VASP.", "check_against_measurements": {"summary": "Barriers for holes were compared with 18 photoemission values from three groups, mostly of simple oxides on GaN. A change of insulator within one group's values was 0.63 eV off, against 1.03 eV for predicting no change, but among the metal oxides alone it was hardly better than predicting no change. Barriers for electrons failed the same check (1.6 eV off, no better than no change), and oxynitrides, the interface's own dipole and the other properties are unchecked.", "properties": {"barrier for holes": {"bar": "missed, with an error in a change of 0.63 eV, where 0.5 was allowed and predicting no change gives 1.03", "least_change_taken_as_resolved": "0.65 eV"}}, "failed": {"barrier for electrons": "an error in a change of 1.63 eV, against a bar of 0.50 and 1.60 for predicting no change"}}, "known_limit": "Against 12 measured cases on GaN and SiC, ten of this method's conduction edges were within about 0.8 eV, as often high as low. MgO's was about 3 eV too low, and that of an oxide of Al and Ti 1.5 eV too high. So a change in the barrier for electrons between insulators was no better than predicting none.", "caveats": ["By our own rule, a cell is partly crystallised if its cations' strongest Bragg peak is over half a perfect crystal's. Glassy ones have 0.15 to 0.4 of it, and some lie between.", "The hybrid's gaps of these glasses can miss those of real films by about 2 eV either way. Silica's is 9.9 eV against a measured 8.9 (Afanas'ev and Stesmans, 2000), and MgO's barriers on GaN are 2.3 eV for holes and 0.1 for electrons, against a measured 1.2 and 2.8 (Supardan and colleagues, 2019)."], "quench_ps": 13.8, "partly_crystallised": false, "density_g_cm3": 3.623, "optical_permittivity_zz": 3.918, "gap_ev": {"r2scan": 4.235, "hse06": 5.472, "dielectric_dependent_pbe0": 6.29, "dielectric_dependent_pbe0_with_vibrations": 6.018}, "cations": {"Sc": {"anions_around": 5.447, "median_bond_angstrom": 2.08}, "Sr": {"anions_around": 6.25, "median_bond_angstrom": 2.579}}, "largest_force_left_ev_angstrom": 0.044, "structure_from_learned_potential": {"lattice_angstrom": [[11.174, 0.0, 0.0], [0.0, 11.174, 0.0], [0.0, 0.0, 11.174]], "sites_fractional": [["O", 0.9086, 0.2558, 0.6886], ["O", 0.0798, 0.4402, 0.4189], ["O", 0.1472, 0.6812, 0.3219], ["Sc", 0.1215, 0.0604, 0.2035], ["O", 0.6401, 0.3456, 0.1056], ["O", 0.9593, 0.7954, 0.0651], ["Sc", 0.0907, 0.5232, 0.7993], ["O", 0.4197, 0.1812, 0.0398], ["O", 0.0335, 0.2038, 0.2744], ["Sc", 0.1942, 0.1164, 0.5765], ["O", 0.1679, 0.3956, 0.1961], ["O", 0.5072, 0.6763, 0.8866], ["Sc", 0.4638, 0.9222, 0.4827], ["Sc", 0.6745, 0.4035, 0.5235], ["O", 0.3911, 0.9549, 0.9277], ["Sc", 0.049, 0.2268, 0.8215], ["O", 0.5943, 0.5311, 0.4191], ["Sc", 0.6965, 0.8606, 0.6261], ["O", 0.2798, 0.9594, 0.5324], ["Sc", 0.8, 0.9174, 0.143], ["Sc", 0.2214, 0.8349, 0.4072], ["Sc", 0.9935, 0.3753, 0.5759], ["Sc", 0.4645, 0.6274, 0.5193], ["O", 0.5177, 0.782, 0.6182], ["O", 0.1721, 0.9897, 0.0405], ["Sc", 0.2425, 0.8462, 0.9459], ["O", 0.653, 0.4288, 0.8806], ["O", 0.8909, 0.5988, 0.2629], ["Sr", 0.5057, 0.9981, 0.12], ["O", 0.6726, 0.1873, 0.8648], ["Sc", 0.6578, 0.0742, 0.3878], ["O", 0.6049, 0.2684, 0.3815], ["Sc", 0.3081, 0.1203, 0.9043], ["O", 0.4805, 0.0329, 0.3271], ["Sc", 0.7683, 0.0382, 0.833], ["O", 0.3935, 0.7709, 0.3975], ["O", 0.2963, 0.8202, 0.7663], ["Sc", 0.1515, 0.8805, 0.6842], ["Sc", 0.4265, 0.1967, 0.3826], ["O", 0.2949, 0.2455, 0.4948], ["Sc", 0.6242, 0.5758, 0.7758], ["Sc", 0.316, 0.5665, 0.9388], ["Sc", 0.9467, 0.8924, 0.4499], ["Sc", 0.5545, 0.1411, 0.706], ["O", 0.7512, 0.6114, 0.0086], ["Sc", 0.1422, 0.5964, 0.488], ["O", 0.7696, 0.4911, 0.6697], ["O", 0.8038, 0.9124, 0.9525], ["Sc", 0.469, 0.8351, 0.7935], ["Sc", 0.5697, 0.4126, 0.2597], ["Sc", 0.5324, 0.3022, 0.9558], ["Sc", 0.9997, 0.7337, 0.2249], ["O", 0.4253, 0.2223, 0.802], ["O", 0.6432, 0.8209, 0.1363], ["O", 0.0226, 0.5506, 0.6167], ["O", 0.8452, 0.0794, 0.4072], ["O", 0.6457, 0.9046, 0.4545], ["O", 0.1384, 0.5111, 0.9742], ["O", 0.1639, 0.2439, 0.9799], ["O", 0.9418, 0.0445, 0.1314], ["O", 0.7971, 0.0086, 0.6568], ["O", 0.2668, 0.1632, 0.2567], ["O", 0.7104, 0.064, 0.2087], ["O", 0.842, 0.3833, 0.4496], ["O", 0.31, 0.5469, 0.4937], ["O", 0.7362, 0.7268, 0.7603], ["Sc", 0.8532, 0.7332, 0.9247], ["O", 0.8402, 0.7714, 0.5374], ["O", 0.4039, 0.3579, 0.2718], ["Sc", 0.5875, 0.6752, 0.0542], ["Sr", 0.3371, 0.3908, 0.6648], ["O", 0.1116, 0.7741, 0.5384], ["O", 0.9557, 0.6437, 0.8186], ["Sr", 0.3219, 0.5832, 0.2396], ["O", 0.0619, 0.2197, 0.5088], ["O", 0.0951, 0.9235, 0.3177], ["O", 0.1182, 0.3601, 0.7201], ["O", 0.5425, 0.5811, 0.1902], ["O", 0.5217, 0.5137, 0.6486], ["O", 0.5957, 0.9654, 0.7619], ["O", 0.0375, 0.9962, 0.5779], ["Sc", 0.059, 0.3753, 0.0523], ["Sc", 0.3105, 0.2992, 0.1244], ["O", 0.8901, 0.3535, 0.1572], ["O", 0.9166, 0.3678, 0.9141], ["Sr", 0.6995, 0.7098, 0.3341], ["O", 0.8707, 0.8398, 0.2931], ["Sc", 0.8724, 0.641, 0.6607], ["O", 0.397, 0.4209, 0.0071], ["Sc", 0.0002, 0.9652, 0.9696], ["Sc", 0.7772, 0.4313, 0.0276], ["Sc", 0.9352, 0.4405, 0.3106], ["Sc", 0.8658, 0.1703, 0.2315], ["O", 0.9375, 0.0952, 0.8674], ["O", 0.0809, 0.8634, 0.8471], ["O", 0.2599, 0.5618, 0.7745], ["O", 0.5059, 0.097, 0.5406], ["Sc", 0.9089, 0.1212, 0.5694], ["O", 0.1877, 0.106, 0.7568], ["O", 0.3019, 0.7101, 0.0457], ["Sc", 0.1666, 0.2893, 0.3587], ["Sc", 0.7677, 0.3269, 0.7762], ["O", 0.6582, 0.2723, 0.6415]]}, "structure_after_r2scan": {"lattice_angstrom": [[11.075, 0.092, -0.045], [0.092, 11.223, 0.071], [-0.045, 0.071, 11.192]], "sites_fractional": [["O", 0.9089, 0.2575, 0.6887], ["O", 0.0817, 0.4403, 0.4201], ["O", 0.1503, 0.6829, 0.3231], ["Sc", 0.1186, 0.0614, 0.2025], ["O", 0.6414, 0.34, 0.1053], ["O", 0.9583, 0.7944, 0.0676], ["Sc", 0.0929, 0.5218, 0.7981], ["O", 0.4202, 0.1786, 0.04], ["O", 0.0289, 0.2036, 0.2752], ["Sc", 0.1953, 0.1151, 0.5788], ["O", 0.1642, 0.3943, 0.1966], ["O", 0.5066, 0.6741, 0.8845], ["Sc", 0.4633, 0.9229, 0.481], ["Sc", 0.6736, 0.4087, 0.5256], ["O", 0.3933, 0.9536, 0.9269], ["Sc", 0.0487, 0.2263, 0.824], ["O", 0.59, 0.5326, 0.4172], ["Sc", 0.6967, 0.8633, 0.6265], ["O", 0.2798, 0.9582, 0.5332], ["Sc", 0.7975, 0.9188, 0.1413], ["Sc", 0.2209, 0.8347, 0.4086], ["Sc", 0.9944, 0.3768, 0.5766], ["Sc", 0.4642, 0.63, 0.5193], ["O", 0.5188, 0.7845, 0.6176], ["O", 0.1731, 0.9856, 0.0438], ["Sc", 0.2458, 0.8455, 0.9465], ["O", 0.6503, 0.4268, 0.8801], ["O", 0.8932, 0.6034, 0.269], ["Sr", 0.5012, 0.9949, 0.1234], ["O", 0.6738, 0.187, 0.8633], ["Sc", 0.658, 0.0735, 0.3895], ["O", 0.6068, 0.2673, 0.3818], ["Sc", 0.3098, 0.119, 0.9036], ["O", 0.4793, 0.0338, 0.3275], ["Sc", 0.7691, 0.0376, 0.8313], ["O", 0.396, 0.7728, 0.3964], ["O", 0.2975, 0.82, 0.7679], ["Sc", 0.1492, 0.8781, 0.6851], ["Sc", 0.4266, 0.1975, 0.3817], ["O", 0.2951, 0.244, 0.4948], ["Sc", 0.6255, 0.5761, 0.7769], ["Sc", 0.3191, 0.5651, 0.9369], ["Sc", 0.9417, 0.9005, 0.448], ["Sc", 0.5564, 0.1413, 0.704], ["O", 0.7491, 0.6102, 0.0056], ["Sc", 0.1414, 0.5974, 0.4874], ["O", 0.771, 0.4922, 0.6712], ["O", 0.8045, 0.912, 0.9517], ["Sc", 0.4713, 0.8355, 0.7932], ["Sc", 0.5717, 0.409, 0.259], ["Sc", 0.5333, 0.2976, 0.9563], ["Sc", 1.0, 0.7385, 0.2295], ["O", 0.4255, 0.2203, 0.8012], ["O", 0.6429, 0.8198, 0.1355], ["O", 0.0227, 0.5506, 0.6167], ["O", 0.8468, 0.0785, 0.4064], ["O", 0.6473, 0.904, 0.4532], ["O", 0.1407, 0.5087, 0.9728], ["O", 0.1638, 0.2421, 0.9829], ["O", 0.94, 0.047, 0.1293], ["O", 0.7923, 0.0153, 0.6528], ["O", 0.2653, 0.1633, 0.2566], ["O", 0.7081, 0.0636, 0.2088], ["O", 0.8418, 0.3871, 0.4507], ["O", 0.311, 0.5482, 0.4937], ["O", 0.7361, 0.7281, 0.7611], ["Sc", 0.853, 0.7322, 0.9253], ["O", 0.8437, 0.7767, 0.5409], ["O", 0.4045, 0.3564, 0.2687], ["Sc", 0.5845, 0.6764, 0.0538], ["Sr", 0.3398, 0.39, 0.6629], ["O", 0.1134, 0.7734, 0.5398], ["O", 0.9575, 0.6444, 0.8193], ["Sr", 0.3222, 0.5796, 0.2404], ["O", 0.0612, 0.2202, 0.5093], ["O", 0.092, 0.9233, 0.3172], ["O", 0.1195, 0.3586, 0.7215], ["O", 0.5447, 0.577, 0.1866], ["O", 0.5243, 0.515, 0.648], ["O", 0.5973, 0.9653, 0.7627], ["O", 0.0371, 0.9978, 0.5788], ["Sc", 0.0572, 0.3757, 0.0517], ["Sc", 0.3089, 0.2968, 0.1226], ["O", 0.8883, 0.3584, 0.1574], ["O", 0.916, 0.3651, 0.9139], ["Sr", 0.6973, 0.7111, 0.3335], ["O", 0.8669, 0.8433, 0.2936], ["Sc", 0.8728, 0.6429, 0.6619], ["O", 0.3968, 0.4167, 0.0051], ["Sc", 0.0005, 0.9622, 0.9712], ["Sc", 0.7744, 0.4307, 0.0257], ["Sc", 0.9355, 0.4424, 0.3105], ["Sc", 0.861, 0.172, 0.2279], ["O", 0.9391, 0.0927, 0.8654], ["O", 0.0818, 0.8615, 0.8497], ["O", 0.2618, 0.5604, 0.7726], ["O", 0.5099, 0.0952, 0.539], ["Sc", 0.9083, 0.1255, 0.569], ["O", 0.1878, 0.1051, 0.7586], ["O", 0.3087, 0.7072, 0.0456], ["Sc", 0.1639, 0.2868, 0.3585], ["Sc", 0.7666, 0.3267, 0.7761], ["O", 0.6544, 0.2766, 0.642]]}, "run_times": ["r²SCAN and HSE06 on the channel's crystal in our DFT code (4 atoms): 11 s on 16 vCPUs (Intel Xeon).", "melt and quench of the insulator on the channel with PET-MAD, 10 runs (292 atoms): 839 to 3,001 s each on 16 vCPUs (AMD EPYC, Intel Xeon).", "r²SCAN relaxation of the stack in our DFT code, 10 runs (382 atoms): 381 to 1,283 s each on 16 vCPUs (AMD EPYC, Intel Xeon).", "melt, quench and vibrations of the glass with PET-MAD, on its energy's gradient, 6 runs (103 atoms): 3,755 to 3,875 s each on 4 vCPUs (AMD EPYC).", "r²SCAN relaxation of the glass in our DFT code, 6 runs (103 atoms): 94 to 370 s each on 16 vCPUs (AMD EPYC, Intel Xeon).", "levels of the glass in our DFT code, once with HSE06 and twice with dielectric-dependent PBE0, 6 runs (103 atoms): 201 to 324 s each on 16 vCPUs (AMD EPYC)."]}